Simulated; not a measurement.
{"formula": "Ir2S3", "space_group": "Pbcn", "property": "relaxed structure and ground state", "method": {"name": "PBEsol", "program": "VASP 6.6.1", "in_general": "The crystal is relaxed with density functional theory in VASP, a plane-wave PAW code, using PBEsol, a GGA functional, with spin. DFT starts from a learned potential's guess (PET-MAD or PET-OMat) where that lies near the starting structure, and from the starting structure too where the guess goes far. A few collinear magnetic orders are tried wherever a moment survives, and the relaxation keeps the starting symmetry unless such an order lowers it. All this is at 0 K, for perfectly ordered crystals, without zero-point energy, spin–orbit coupling, a Hubbard U or long-range dispersion forces. VASP gives the energies, forces and stresses, and our own optimiser moves the atoms and the cell, with the stress corrected for the finite cutoff."}, "values": {"volume_Å3_per_atom": 15.46, "density_g_per_cm3": 10.33, "formation_energy_eV_per_atom": -0.464, "band_gap_eV": 0.78, "least_direct_gap_eV": 0.86, "magnetic_order": "none"}, "structure": {"cell": {"a": 8.427, "b": 5.995, "c": 6.119}, "sites": [["Ir", "8d", 0.1087, 0.2492, 0.0295], ["S", "4c", 0, 0.5436, 0.25], ["S", "8d", 0.1501, 0.1094, 0.3905]], "relaxed_in": "PBEsol", "starting_structure": "a calculated one from the Materials Project", "before_relaxation": {"space_group": "Pbcn", "cell": {"a": 8.514, "b": 6.04, "c": 6.175}, "sites": [["Ir", "8d", 0.108, 0.2492, 0.0296], ["S", "4c", 0, 0.5447, 0.25], ["S", "8d", 0.1501, 0.1094, 0.3911]]}}, "notes_on_the_results": {"notes": ["Relaxed Ir₂S₃: space group Pbcn, 20 atoms in the primitive cell, 15.46 Å³ per atom, 10.33 g/cm³", "Neighbours: Ir has 6 S at 2.30 to 2.40 Å [IrS₆ octahedron, angles 78 to 109°]. S1 has 4 Ir (2 at 2.30 and 2 at 2.40 Å). S2 has 4 Ir (1 at 2.34, 1 at 2.36 and 2 at 2.39 Å). The shortest Ir–Ir distance is 3.26 Å.", "Formation energy: −0.464 eV per atom, from fcc Ir (space group Fm-3m) and orthorhombic S₈ (space group Fddd).", "Magnetism: no moments survive from a start with parallel spins.", "Band gap (PBEsol): 0.78 eV, indirect, from Γ to a point near k = (0, 0.29, 0). At their nearest, the two edges' k-points lie 0.30 Å⁻¹ apart. The least direct gap is 0.86 eV, at Γ. Here k is in the reciprocal axes of the conventional cell."]}, "run_times": {"this_calculation": ["VASP, PBEsol single point, 3 runs (20 atoms): from 41 s (3×3×3 k-mesh, spin-polarised, light settings) to 72 s (72 k-points) on 32 vCPUs, summing to 3.1 min.", "The learned potential PET-OMat, finite-difference Hessian to precondition DFT's relaxation (20 atoms): 9 s on 4 vCPUs (Intel Xeon).", "VASP, PBEsol relaxation (20 atoms, 36 k-points, 4 steps): 86 s on 32 vCPUs (AMD EPYC).", "VASP, PBEsol single point with band energies (20 atoms, 72 k-points, bands at 119 k-points): 3.5 min on 32 vCPUs (AMD EPYC).", "Together these used 4.3 vCPU-hours."]}}